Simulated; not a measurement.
{"formula": "Mg2MnHfO6", "space_group": "R3", "property": "band gap and magnetic moments under pressure", "method": {"name": "r²SCAN+U (U = 1.7 eV on Mn), from cells of slightly less and more volume with the shape and atoms relaxed, at 0 K", "program": "dft", "known_error": "In our tests of r²SCAN on nine mostly stiff crystals without moments, the gap's dE/d ln V was on average 1.0 eV from the measured one and its dE/dP 7 meV per GPa, though a soft crystal's error per GPa can be many times that, and those tests say nothing of a magnet's slopes."}, "notes": ["The slopes leave out spin–orbit coupling, which can change them.", "The remaining notes are on the crystal's structure and ground state.", "In our tests on oxides, the gap in r²SCAN with a U missed measured ones by 0.5 eV on average, and was about as often too wide as too narrow.", "r²SCAN+U can choose the wrong magnetic order, or give one to a crystal that really has none."], "values": {"gap_slope_with_pressure_meV_per_GPa": 25.4, "gap_slope_with_log_volume_eV": -4.87, "least_direct_gap_slope_with_log_volume_eV": -4.39, "log_moment_slope_with_log_volume": 0.48, "hydrostatic_bulk_modulus_GPa": 192}, "structure": {"cell": {"a": 5.121, "c": 13.762}, "sites": [["Mg", "3a", 0, 0, 0], ["Mg", "3a", 0, 0, 0.4936], ["Mn", "3a", 0, 0, 0.7015], ["Hf", "3a", 0, 0, 0.2088], ["O", "9b", 0.0386, 0.337, 0.7715], ["O", "9b", 0.0479, 0.6784, 0.2772]], "relaxed_in": "r²SCAN+U (U = 1.7 eV on Mn)", "starting_structure": "a calculated one from the Alexandria database"}, "ground_state": {"method": "r²SCAN+U", "program": "dft", "energy_above_hull_meV_per_atom": 83, "band_gap_eV": 2.48, "band_gap_with_spin_orbit_eV": 2.48, "magnetic_order": "ferromagnetic"}, "notes_on_the_results": {"notes": ["With 2% less and more volume (steps of 0.02 in ln V), and the shape and atoms relaxed, in the same magnetic order, the pressure changes by +4.00 and −3.68 GPa, which is a bulk modulus of 192 GPa. Each 1% of volume changes a by 0.32% and c by 0.37%.", "The r²SCAN+U gap changes by +97 meV when squeezed and by −98 meV when stretched, so dE/d ln V is −4.87 eV and dE/dP is 25.4 meV per GPa.", "The least direct gap changes by +87 meV when squeezed and by −89 meV when stretched, so its dE/d ln V is −4.39 eV and its dE/dP is 22.9 meV per GPa.", "The integral of the spin density's size, which is 0.35 μB per atom, changes by −0.91% when squeezed and by +1.00% when stretched, so d ln m/d ln V is 0.48. The net moment doesn't change."]}, "run_times": {"this_property": ["r²SCAN+U relaxation in a fixed cell, 5 runs (10 atoms, 432 k-points, spin-polarised): from 19 s (3 steps) to 44 s (6 steps) on 16 vCPUs (AMD EPYC), summing to 2.4 min.", "r²SCAN+U single point with band energies, 3 runs (10 atoms, 432 k-points, bands at 42 k-points, spin-polarised): 10 to 14 s each on 16 vCPUs (AMD EPYC), summing to 37 s.", "Together these used 49 vCPU-minutes."]}}